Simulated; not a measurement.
{"formula": "Ni2Si", "space_group": "Pnma", "property": "relaxed structure and ground state", "method": {"name": "BLYP", "program": "dft", "in_general": "The crystal is relaxed with density functional theory in a plane-wave PAW code, using BLYP, a GGA functional, with spin. DFT starts from a learned potential's guess (PET-MAD or PET-OMat) where that lies near the starting structure, and from the starting structure too where the guess goes far. A few collinear magnetic orders are tried wherever a moment survives, and the relaxation keeps the starting symmetry unless such an order lowers it. All this is at 0 K, for perfectly ordered crystals, without zero-point energy, spin–orbit coupling, a Hubbard U or long-range dispersion forces."}, "structure": {"cell": {"a": 5.847, "b": 3.549, "c": 6.919}, "sites": [["Ni", "4c", 0.0357, 0.25, 0.1639], ["Ni", "4c", 0.1408, 0.25, 0.5622], ["Si", "4c", 0.2509, 0.25, 0.8716]], "relaxed_in": "BLYP", "starting_structure": "a measured one from the Crystallography Open Database", "before_relaxation": {"space_group": "Pnma", "cell": {"a": 4.99, "b": 3.72, "c": 7.06}, "sites": [["Ni", "4c", 0.042, 0.25, 0.203], ["Ni", "4c", 0.175, 0.25, 0.563], ["Si", "4c", 0.237, 0.25, 0.886]]}}, "values": {"volume_Å3_per_atom": 11.96, "density_g_per_cm3": 6.73, "formation_energy_eV_per_atom": -0.365, "band_gap_eV": 0.0, "magnetic_order": "none"}, "measured": ["Measured at an unlisted temperature: a = 4.990 Å, b = 3.720 Å and c = 7.060 Å (Toman, Acta Crystallographica 5, 329, 1952; COD 2310985). The relaxed volume is 9.6% larger. In the measured cell, the relaxed fractional coordinates put every atom within 0.28 Å of its measured place."], "notes_on_the_results": {"notes": ["Relaxed Ni₂Si: space group Pnma, 12 atoms in the primitive cell, 11.96 Å³ per atom, 6.73 g/cm³", "Neighbours: Ni1 has 5 Si (1 at 2.38, 2 at 2.45 and 2 at 2.60 Å) and 8 Ni at 2.69 to 2.91 Å. Ni2 has 4 Si (1 at 2.24, 2 at 2.30 and 1 at 2.33 Å) and 8 Ni at 2.57 to 2.82 Å [distorted cuboctahedron]. Si has 9 Ni at 2.24 to 2.60 Å. The shortest Si–Si distance is 3.37 Å.", "DFT ends in this structure from a learned potential's guess, which lay near the starting structure.", "Formation energy: −0.365 eV per atom, from ferromagnetic fcc Ni (space group Fm-3m) and Si (space group Fd-3m).", "Magnetism: no moments. No lower state came from starting with parallel spins.", "Band gap (BLYP): none, so it is a metal. Its electrons could fill whole bands, but these overlap the next by at least 0.79 eV. The density of states at the Fermi level, averaged over about 0.1 eV, is 0.27 per eV per atom."]}, "run_times": {"this_calculation": ["BLYP single point, 5 runs (12 atoms): from 4 s (224 k-points, light settings) to 49 s (224 k-points, spin-polarised, light settings) on 4 vCPUs, summing to 90 s.", "BLYP relaxation, 3 runs (12 atoms): from 21 s (280 k-points, 4 steps) to 40 s (288 k-points, 14 steps) on 16 vCPUs, summing to 87 s.", "BLYP single point with band energies (12 atoms, 320 k-points, bands at 282 k-points): 16 s on 16 vCPUs (Intel Xeon).", "Together these used 33 vCPU-minutes."]}}